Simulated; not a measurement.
{"formula": "Ni3RhSe6", "space_group": "R3", "property": "magnetic ground state among collinear orders", "method": {"name": "r²SCAN", "program": "dft", "known_error": "On metals of V to Ni other than oxides and halides in our tests, it told rightly whether a magnet has a net moment or is an antiferromagnet in 82 of 96, made strong magnets' net moments 14% too large on average, and gave moments to 13 of 22 that have no magnetic order. Its competing phases and elements may have used any of our builds. Put on one zero, their energies agreed within 0.13 meV per atom in nine of ten, but about one magnetic run in fifty ended in another state."}, "notes": ["The moments are spins alone, and a site's is that within a sphere whose radius is about 0.4 of its atom's shortest bond.", "A label such as Ni1 counts that element's sites, in the structure's order.", "Plain r²SCAN's moments in the antiferromagnetic metals that we tested were about right where the measured ones are large, but 1 to 2 μB too high where those are about 2 μB or less. Plain r²SCAN also gives moments, small or large, to many metals that have no magnetic order.", "Without a U, r²SCAN can turn an insulating sulfide or selenide with moments into a metal, as r²SCAN did GaV₄S₈ in our tests, though most such metals had no gap in HSE06 either."], "caution": "Some of these results are doubtful; see the notes after them.", "structure": {"cell": {"a": 6.196, "c": 16.139}, "sites": [["Ni", "3a", 0, 0, 0], ["Ni", "3a", 0, 0, 0.1962], ["Ni", "3a", 0, 0, 0.5009], ["Rh", "3a", 0, 0, 0.697], ["Se", "9b", 0.0052, 0.6957, 0.5962], ["Se", "9b", 0.0091, 0.3088, 0.0984]], "relaxed_in": "r²SCAN", "starting_structure": "a calculated one from the Alexandria database"}, "values": {"magnetic_order": "antiferromagnetic", "kind_of_order_is_decided_in_this_method": true, "net_moment_μB_per_formula_unit": 0.0, "site_moments_μB": {"Ni1": [0.69, -0.69], "Ni2": [0.77, -0.77], "Ni3": [0.1, -0.1]}, "list_of_orders": [{"order": "spins opposed in all of the Ni1–Ni2 pairs at 3.15 Å, none of the Ni2–Ni3 pairs at 3.61 Å and half of the Ni1–Ni3 pairs at 4.47 Å", "energy_meV_per_magnetic_atom": -11.9}, {"order": "spins opposed in none of the Ni1–Ni2 pairs at 3.15 Å, 1/3 of the Ni2–Ni3 pairs at 3.61 Å and 1/3 of the Ni1–Ni3 pairs at 4.47 Å", "energy_meV_per_magnetic_atom": -6.0}, {"order": "spins opposed in all of the Ni1–Ni2 pairs at 3.15 Å, 1/3 of the Ni2–Ni3 pairs at 3.61 Å and half of the Ni1–Ni3 pairs at 4.47 Å", "energy_meV_per_magnetic_atom": -4.6}, {"order": "spins opposed in all of the Ni1–Ni2 pairs at 3.15 Å, all of the Ni2–Ni3 pairs at 3.61 Å and none of the Ni1–Ni3 pairs at 4.47 Å", "energy_meV_per_magnetic_atom": 0}]}, "ground_state": {"method": "r²SCAN", "program": "dft", "energy_above_hull_meV_per_atom": 62}, "notes_on_the_results": {"notes": ["By their coarse meshes of k-points, the list's energies can be several meV off.", "Spins are opposed in all of the Ni1–Ni2 pairs at 3.17 Å and in none at 4.21 Å. The spins form (001) layers 2.2 to 3.2 Å apart, two up and two down.", "This is the lowest state found from 18 collinear starts. The list's distances and energies, per magnetic atom, are from rougher runs with fewer k-points, on the structure relaxed from parallel spins. The order that ends lowest has all of Ni1–Ni2 at 3.15 Å opposed. With the two compared states relaxed and with the full k-points, this state lies 16.2 meV per magnetic atom below the state that parallel spins led to. Some spins of a parallel start turned over by themselves, so there is no relaxed parallel state to compare with. The list leaves out further states, from +2.2 up. The atoms that count as magnetic here are 2/3 of the Ni."]}}